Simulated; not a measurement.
{"formula": "BaTiTeO6", "space_group": "P312", "property": "Seebeck coefficient against doping and temperature", "of": {"carriers": "holes"}, "method": {"name": "Boltzmann equation at a constant relaxation time, on HSE06's bands with spin–orbit coupling, as our own script fitted them to its levels and r²SCAN's", "program": "The DFT code and BoltzTraP2 26.3.1", "known_error": "In our only tests with gaps over 1 eV in r²SCAN, on three oxides and TiCoSb, whose gaps reach 2.2 eV, it fell short of all 14 measured coefficients, typically by a third."}, "notes": ["BoltzTraP2 interpolated the bands from 86 k-points that symmetry leaves distinct, and misses further points near the edges by about 1 meV.", "Each mass is that of one parabolic band with as many holes and the same conductivity or Seebeck coefficient.", "The values without an axis are for grains of all orientations side by side.", "While one sign of carrier conducts, the coefficient depends on how the relaxation time changes with energy, and not on its length. The second set of values has scattering in proportion to the density of states, which in doped crystals missed measurements by more, nearly always falling short, and sometimes had the wrong sign.", "Doping only moves the Fermi level in the static crystal's bands, which is crude at 10²¹ per cm³. Phonon drag and polarons are left out, and whether the crystal can be so doped or so heated isn't calculated.", "The remaining notes are on the crystal's structure and ground state.", "The gap in r²SCAN is typically 20 to 30% too narrow, by our tests."], "caution": "Some of these results are doubtful; see the notes after them.", "values": {"net_doping_per_cm3": [1e+18, 1e+19, 1e+20, 1e+21], "seebeck_coefficient_microvolt_per_K": {"300 K": [700, 502, 310, 141], "600 K": [789, 591, 393, 200], "900 K": [831, 632, 434, 238]}, "seebeck_coefficient_with_scattering_by_density_of_states_microvolt_per_K": {"300 K": [593, 395, 204, 58], "600 K": [713, 515, 318, 135], "900 K": [774, 576, 378, 186]}, "seebeck_coefficient_by_axis_microvolt_per_K": {"a": {"300 K": [703, 505, 312, 141], "600 K": [797, 599, 401, 209], "900 K": [849, 651, 453, 258]}, "c": {"300 K": [698, 500, 308, 141], "600 K": [784, 586, 388, 193], "900 K": [818, 619, 421, 222]}}, "conductivity_over_relaxation_time_1e18_per_ohm_m_s": {"300 K": [0.0093, 0.093, 0.91, 7.5], "600 K": [0.0057, 0.057, 0.56, 5.1], "900 K": [0.004, 0.04, 0.39, 3.7]}, "conductivity_over_relaxation_time_by_axis_1e18_per_ohm_m_s": {"a": {"300 K": [0.0053, 0.053, 0.52, 4.4], "600 K": [0.0034, 0.034, 0.33, 3.0], "900 K": [0.0025, 0.025, 0.25, 2.3]}, "c": {"300 K": [0.017, 0.17, 1.7, 14], "600 K": [0.01, 0.1, 1.0, 9.1], "900 K": [0.0069, 0.069, 0.69, 6.3]}}, "fermi_level_below_the_valence_band_top_eV": {"300 K": [-0.14, -0.08, -0.02, 0.06], "600 K": [-0.36, -0.24, -0.12, 0.01], "900 K": [-0.6, -0.42, -0.24, -0.06]}, "conductivity_mass_in_electron_masses": {"300 K": [3.0, 3.0, 3.1, 3.7], "600 K": [4.9, 4.9, 5.0, 5.6], "900 K": [7.1, 7.1, 7.1, 7.7]}, "seebeck_mass_in_electron_masses": {"300 K": [5.0, 5.0, 5.1, 5.6], "600 K": [4.9, 4.9, 4.9, 4.8], "900 K": [4.5, 4.5, 4.5, 4.4]}, "highest_power_factor_over_relaxation_time_1e10_W_per_m_K2_s": {"300 K": 15, "600 K": 20, "900 K": 21}, "doping_at_that_power_factor_per_cm3": {"300 K": 8e+20, "600 K": 1e+21, "900 K": 1e+21}, "seebeck_coefficient_at_that_power_factor_microvolt_per_K": {"300 K": 157, "600 K": 200, "900 K": 238}, "gap_of_these_bands_eV": 4.15}, "structure": {"cell": {"a": 5.233, "c": 5.748}, "sites": [["Ba", "1a", 0, 0, 0], ["Ti", "1d", "1/3", "2/3", 0.5], ["Te", "1f", "2/3", "1/3", 0.5], ["O", "6l", 0.3937, 0.0057, 0.6904]], "relaxed_in": "r²SCAN", "starting_structure": "a calculated one, made by putting other elements into a structure from the Materials Project or the Crystallography Open Database and relaxing it with the learned potential PET-OMat"}, "ground_state": {"method": "r²SCAN", "program": "dft", "energy_above_hull_meV_per_atom": 0, "magnetic_order": "none"}, "notes_on_the_results": {"notes": ["The bands are r²SCAN's, corrected by a fit to HSE06's own levels at 43 k-points. Near the edges the fit misses a point that is left out of it by about 3 meV, on average.", "The bands have a gap of 4.15 eV, against a gap of 2.96 eV in r²SCAN with spin–orbit coupling.", "Within 0.3 eV of their top, the valence bands have maxima at Γ (one valley), at a point near k = (0.33, 0.33, 0.24) (2 valleys, in one spin–orbit branch, 0.03 eV lower), at a point near k = (0.33, 0.33, 0.22) (2 valleys, in one spin–orbit branch, 0.06 eV lower), at A (one valley, 0.25 eV lower) and further off at other points. Here k is in the reciprocal axes of the conventional cell. Valleys with a barrier of under 15 meV between them count as one. Where the coupling parts the spins, a valley that is named for a point may lie beside it.", "The highest power factor is sought among the dopings of 10¹⁷ to 10²¹ per cm³ that give the coefficient the carriers' own sign, and leave the Fermi level within 0.5 eV of the gap. At 600 and 900 K it is still rising at one of those limits."]}, "run_times": {"this_property": ["r²SCAN+SOC single point with band energies, 3 runs (9 atoms, 81 k-points): from 8 s (bands at 25 k-points) to 12 s (bands at 49 k-points) on 16 vCPUs (AMD EPYC), summing to 32 s.", "r²SCAN+SOC single point with band energies (9 atoms, 81 k-points, bands at 9 k-points): 20 s on 4 vCPUs (AMD EPYC).", "Gaussian-process model of a hybrid's correction to the bands, 3 runs: 1 to 2 s each on 4 vCPUs (AMD EPYC), summing to 5 s.", "HSE06+SOC single point with band energies, 2 runs (9 atoms, 48 k-points, light settings): 2.1 min (bands at 15 k-points) and 2.4 min (bands at 19 k-points) on 16 vCPUs (AMD EPYC).", "BoltzTraP2, band interpolation and Boltzmann transport (9 atoms, 18 bands, 86 irreducible k-points): 12 s on 4 vCPUs (AMD EPYC).", "BoltzTraP2, band interpolation and search for valleys (9 atoms, 18 bands, 86 irreducible k-points): 3 s on 4 vCPUs (AMD EPYC).", "Together these used 84 vCPU-minutes."]}}